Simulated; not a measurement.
{"formula": "CdGeAs2", "space_group": "I-42d", "property": "relaxed structure and ground state", "method": {"name": "PBE+D3", "program": "dft", "in_general": "The crystal is relaxed with density functional theory in a plane-wave PAW code, using PBE+D3, with spin. That is PBE, a GGA functional, with the D3(BJ) correction for dispersion forces. DFT starts from a learned potential's guess (PET-MAD or PET-OMat) where that lies near the starting structure, and from the starting structure too where the guess goes far. A few collinear magnetic orders are tried wherever a moment survives, and the relaxation keeps the starting symmetry unless such an order lowers it. All this is at 0 K, for perfectly ordered crystals, without zero-point energy, spin–orbit coupling or a Hubbard U."}, "values": {"volume_Å3_per_atom": 25.21, "density_g_per_cm3": 5.51, "formation_energy_eV_per_atom": -0.038, "band_gap_eV": 0.0, "magnetic_order": "none"}, "structure": {"cell": {"a": 5.976, "c": 11.296}, "sites": [["Cd", "4a", 0, 0, 0], ["Ge", "4b", 0, 0, 0.5], ["As", "8d", 0.2763, 0.25, 0.125]], "relaxed_in": "PBE+D3", "starting_structure": "a calculated one from the Materials Project", "before_relaxation": {"space_group": "I-42d", "cell": {"a": 5.978, "c": 11.329}, "sites": [["Cd", "4a", 0, 0, 0], ["Ge", "4b", 0, 0, 0.5], ["As", "8d", 0.2788, 0.25, 0.125]]}}, "notes_on_the_results": {"notes": ["Relaxed CdGeAs₂: space group I-42d, 8 atoms in the primitive cell, 25.21 Å³ per atom, 5.51 g/cm³", "Neighbours: Cd has 4 As at 2.64 Å [CdAs₄ tetrahedron, angles 107 to 115°]. Ge has 4 As at 2.45 Å [GeAs₄ tetrahedron]. As has 2 Ge at 2.45 Å and 2 Cd at 2.64 Å.", "Formation energy: −0.038 eV per atom, from hcp Cd (space group P6_3/mmc), Ge (space group Fd-3m) and grey As (space group R-3m).", "Magnetism: no moments survive from a start with parallel spins.", "Band gap (PBE+D3): none, or under 0.05 eV, as the valence and conduction bands touch or nearly do. They are at most 0.02 eV apart, and the search goes no further. The density of states at the Fermi level, averaged over about 0.1 eV, is under 0.02 per eV per atom."]}, "run_times": {"this_calculation": ["PBE+D3 single point, 5 runs (8 atoms): from 6 s (75 k-points, light settings) to 15 s (75 k-points, spin-polarised) on 4 vCPUs, summing to 52 s.", "PBE+D3 relaxation (8 atoms, 5×5×5 k-mesh, 4 steps): 27 s on 4 vCPUs (AMD EPYC).", "PBE+D3 single point with band energies, 4 runs (8 atoms, 147 k-points): from 7 s (bands at 6 k-points) to 18 s (bands at 71 k-points) on 4 vCPUs (AMD EPYC), summing to 45 s.", "PBE+D3 single point with band energies (8 atoms, 147 k-points, bands at 338 k-points): 14 s on 16 vCPUs (AMD EPYC).", "s-dftd3, D3 dispersion energies at several volumes (8 atoms): 1 s on 4 vCPUs (AMD EPYC).", "Together these used 12 vCPU-minutes."]}}